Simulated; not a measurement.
{"material": "amorphous Sb₂₁S₆₅Te₁₄", "family": "infrared chalcogenide glasses", "design": {"base": "S", "second": "Sb", "second_percent": 21, "third": "Te", "third_percent": 14, "fourth": null, "fourth_percent": 0}, "nominal_atomic_percent": {"S": 65.0, "Sb": 21.0, "Te": 14.0}, "method": "One cell of this glass. A learned potential (a NEP) made a melt of about 100 atoms at 1400 K. The DFT code then cooled it on r²SCAN+rVV10's own forces, from 1200 to 300 K at 14 K/ps under 0.3 GPa, at Γ, with large-core PAW datasets, a cutoff of 300 eV, a smearing of 0.15 eV, steps of 7 fs and a loose convergence of the electrons. It then relaxed the atoms and the volume at 0 K, with its usual datasets. One cell's values scatter about the glass's. The load was chosen to bring six trial glasses near their measured densities when a learned potential cooled them. So fast a quench leaves more disorder than a real glass has, and the composition may really crystallise or unmix. The DFT code calculated the cells in r²SCAN+rVV10 at Γ, without spin. A cell counts as relaxed if no force is over 0.15 eV/Å. A learned potential proposes how the ions follow a strain or a field, and directions in which it slides are pinned. That can leave one cell's modulus a fifth too high. The moduli are Voigt's averages, an upper bound. Neighbours are counted within 0.4 Å of the sum of their covalent radii but not across four-membered rings, and their means are over the atoms. The mean bond length averages each kind of bond's median. The formation energy is from the elements' crystals, in the same build and at the same cutoff but on their own k-meshes, with no correction. The electrons' responses are plain r²SCAN's. ε∞ and the Born charges are by perturbation theory, on a shifted 2×2×2 mesh. The spectrum is the DFT code's, of independent electrons on a 2×2×2 mesh, with the empty bands raised by HSE06's shift. Tauc's line is fitted where α is 100,000 to 400,000 per cm. The index is at 1550 nm, from that spectrum alone. The index leaves out the defects' absorption, below the Tauc gap or under 0.25 eV in r²SCAN. From that cut up to the foot of the range of Tauc's fit, or to 0.2 eV above the cut if that is higher, ε₂ is capped by a curve of Tauc's form, (1 − cut/E)², which is scaled to meet the spectrum there, so that ε₂ falls to zero with no step. That shape is a choice. The cut, and the share of ε₂ that the cap keeps, are the whole glass's. A nearly gapless cell's index can be a fifth from the others'. In plain r²SCAN this cell's gap is 1.40 eV at Γ, but 1.20 eV on the spectrum's mesh, so a gap at Γ overstates its band gap.", "check_against_measurements": "None of these values has been checked against measurements.", "atoms_in_the_cell": {"S": 63, "Sb": 20, "Te": 14}, "density_g_per_cm3": 3.63, "youngs_modulus_gpa": null, "mean_coordination": 2.289, "mean_bond_length_angstrom": 2.403, "formation_energy_ev_per_atom": -0.053, "static_dielectric_constant": 14.207, "refractive_index": 2.646, "tauc_gap_ev": 1.615, "bulk_modulus_gpa": null, "shear_modulus_gpa": null, "electronic_dielectric_constant": 7.151, "hse06_gap_between_levels_at_gamma_ev": 1.883, "failures": [], "structure_relaxed_by_dft": {"cubic_cell_side_angstrom": 14.187, "positions_angstrom": {"S": [[11.795, 10.242, 1.561], [12.095, 6.138, 6.804], [0.448, 3.237, 9.988], [7.66, 7.368, 13.58], [11.665, 13.374, 8.671], [1.0, 13.313, 11.904], [2.825, 2.363, 13.91], [7.303, 2.615, 10.008], [10.371, 6.235, 10.149], [13.443, 10.044, 11.474], [8.605, 10.355, 4.602], [3.362, 3.837, 6.354], [12.405, 5.313, 4.994], [3.216, 11.7, 7.164], [8.486, 12.029, 7.555], [13.193, 4.722, 9.717], [8.78, 10.593, 0.239], [4.436, 8.258, 1.652], [3.737, 1.311, 10.585], [7.789, 13.628, 12.663], [5.329, 9.705, 4.476], [12.57, 11.551, 8.255], [11.605, 13.387, 10.706], [6.146, 2.77, 3.543], [10.574, 3.2, 8.026], [4.271, 14.138, 4.72], [1.538, 5.818, 3.768], [5.86, 13.921, 8.143], [10.131, 0.368, 5.888], [4.629, 5.362, 0.789], [1.54, 7.008, 10.339], [0.39, 8.955, 7.873], [4.384, 4.89, 9.422], [4.849, 10.106, 2.487], [7.716, 11.039, 9.197], [7.038, 7.478, 9.371], [5.787, 10.472, 8.799], [1.11, 1.575, 4.053], [7.712, 13.636, 4.15], [10.246, 11.851, 10.972], [7.19, 8.837, 4.679], [0.23, 5.394, 0.889], [12.927, 13.158, 4.666], [12.537, 8.805, 4.793], [3.452, 7.539, 7.036], [13.08, 2.547, 12.96], [7.359, 2.589, 6.457], [4.304, 13.329, 13.536], [13.812, 1.561, 9.225], [0.781, 9.312, 2.274], [1.426, 13.718, 1.261], [6.427, 2.563, 1.477], [14.13, 1.701, 7.171], [8.224, 1.674, 1.166], [5.001, 6.072, 4.141], [9.493, 10.617, 6.427], [2.868, 10.413, 11.575], [9.155, 5.669, 4.01], [12.71, 6.199, 1.832], [4.715, 7.429, 12.083], [10.705, 4.332, 4.309], [10.78, 10.705, 13.997], [11.487, 8.177, 6.343]], "Sb": [[1.311, 6.629, 7.912], [8.779, 1.495, 8.123], [10.942, 3.799, 10.329], [1.224, 13.3, 4.517], [8.433, 1.854, 4.319], [3.069, 7.717, 3.785], [11.525, 10.012, 9.941], [4.829, 1.476, 12.781], [0.908, 11.469, 10.313], [3.408, 4.176, 3.881], [12.249, 1.274, 5.097], [0.33, 1.679, 1.698], [5.377, 12.475, 6.115], [0.022, 12.334, 13.939], [4.363, 12.5, 9.456], [5.163, 2.412, 8.857], [3.534, 8.433, 10.191], [6.189, 5.778, 10.952], [4.982, 5.602, 6.874], [13.258, 8.374, 0.733]], "Te": [[9.896, 7.513, 2.628], [0.599, 9.67, 5.61], [1.625, 13.871, 7.247], [11.824, 0.606, 1.942], [5.737, 13.472, 2.791], [5.941, 12.154, 12.23], [7.018, 5.076, 0.443], [9.887, 6.705, 14.174], [8.314, 13.03, 0.802], [13.653, 4.902, 12.844], [8.847, 6.337, 8.283], [3.321, 4.596, 13.107], [1.87, 10.139, 0.156], [10.951, 2.452, 0.026]]}}, "notes_on_the_results": {"why_null": "Values of youngs_modulus_gpa, bulk_modulus_gpa and shear_modulus_gpa that aren't known to be sound are left out."}, "run_times": ["melt and quench on a learned NEP in LAMMPS, and an anneal on PET-MAD-S 1.6, of which only 4 hot melts are used here, 6 runs (97 to 103 atoms): 727 to 1,325 s each on 4 vCPUs (AMD EPYC, Intel Xeon).", "r²SCAN+rVV10 dynamics in the DFT code, for one of a quench's four stages, 16 runs (97 to 103 atoms): 248 to 466 s each on one H100.", "r²SCAN+rVV10 relaxation, 4 runs (97 to 103 atoms): 69 to 99 s each on 8 vCPUs (AMD EPYC).", "r²SCAN optical spectrum and HSE06 levels in the DFT code, 4 runs (97 to 103 atoms): 75 to 290 s each on 16 vCPUs (AMD EPYC, Intel Xeon).", "r²SCAN+rVV10 elastic constants in the DFT code, with the ions' moves proposed by the learned potential PET-MAD-S 1.6, 4 runs (97 to 103 atoms): 151 to 318 s each on 16 vCPUs (AMD EPYC, Intel Xeon).", "r²SCAN response to a field in the DFT code, 4 runs (97 to 103 atoms): 16 to 18 s each on one H100.", "r²SCAN+rVV10 force constants in the DFT code, along moves proposed by the learned potential PET-MAD-S 1.6, 4 runs (97 to 103 atoms): 121 to 187 s each on 16 vCPUs (AMD EPYC, Intel Xeon)."]}